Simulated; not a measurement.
{"material": "amorphous In₅₉Sn₄₁ oxide", "nominal_atomic_percent": {"In": 21.81, "O": 63.03, "Sn": 15.16}, "how_its_cells_were_made": "The learned potential PET-MAD-S 1.6 cooled 6 melts of about 100 atoms (starting temperature 3400 to 4000 K) at 79 to 250 K/ps, with its pressure corrected to DFT's, to 45% of their starting temperature, and then to 300 K in a few ps. VASP, in r²SCAN+rVV10 without spin, then relaxed each glass's atoms and volume at 0 K. Springs kept the hot anions from pairing. So fast a quench leaves more disorder than a real glass has, and the composition may really crystallise or unmix.", "cell": "Number 2 of 6. One cell's values scatter about the glass's.", "atoms_in_the_cell": {"In": 22, "O": 63, "Sn": 15}, "structure": {"method": "A learned potential's quench, last relaxed in r²SCAN+rVV10 by our DFT code.", "cubic_cell_side_angstrom": 10.927, "positions_angstrom": {"In": [[8.59, 1.58, 5.53], [9.89, 8.03, 7.0], [7.29, 9.71, 4.61], [4.9, 8.02, 7.23], [8.74, 4.21, 3.82], [1.93, 7.1, 6.53], [1.67, 0.83, 10.66], [5.39, 4.49, 2.63], [9.29, 2.36, 8.88], [2.5, 2.61, 2.97], [4.91, 2.46, 10.83], [8.69, 7.24, 1.74], [6.61, 0.95, 8.03], [10.91, 5.79, 9.41], [7.72, 4.57, 10.91], [5.18, 4.7, 8.11], [2.8, 10.42, 5.06], [7.53, 1.51, 2.06], [4.63, 10.43, 2.19], [10.61, 9.43, 4.31], [5.34, 1.63, 4.73], [10.59, 3.97, 1.12]], "O": [[1.46, 4.97, 6.61], [0.99, 10.73, 3.31], [9.18, 0.29, 3.92], [4.33, 3.52, 4.15], [8.09, 0.66, 9.41], [5.46, 2.57, 8.84], [9.45, 2.67, 2.46], [6.41, 5.22, 6.34], [1.54, 2.01, 7.46], [10.06, 9.67, 8.39], [1.76, 3.15, 4.8], [0.46, 9.87, 0.18], [3.95, 3.4, 7.02], [4.13, 6.12, 1.58], [7.83, 2.74, 7.23], [6.48, 3.25, 1.16], [1.46, 4.8, 2.15], [3.85, 6.1, 6.8], [8.67, 6.77, 8.14], [10.41, 8.12, 2.58], [6.82, 0.45, 5.98], [5.29, 8.69, 0.86], [10.76, 1.01, 9.64], [4.12, 9.17, 3.79], [2.09, 7.88, 2.25], [4.76, 0.09, 8.54], [10.1, 1.44, 7.01], [3.2, 8.76, 6.42], [9.12, 3.09, 10.79], [9.03, 9.22, 5.64], [7.52, 7.99, 3.37], [0.97, 4.14, 10.35], [1.53, 6.66, 10.79], [3.54, 8.26, 9.88], [3.96, 0.86, 6.13], [9.98, 5.49, 2.71], [6.41, 8.19, 5.86], [3.66, 0.91, 3.44], [3.06, 2.19, 9.95], [3.11, 10.31, 0.59], [7.28, 5.37, 2.92], [9.85, 3.24, 5.19], [9.08, 0.27, 1.17], [10.06, 4.25, 7.96], [8.67, 8.57, 10.8], [5.59, 0.55, 0.53], [8.74, 5.8, 5.44], [7.17, 2.6, 4.02], [9.49, 5.82, 0.11], [5.65, 6.83, 8.81], [6.86, 6.53, 0.25], [6.41, 9.22, 9.01], [7.19, 4.7, 8.96], [2.21, 10.81, 8.75], [0.38, 7.51, 5.09], [5.1, 6.17, 4.08], [0.55, 7.24, 8.07], [3.73, 3.45, 1.43], [0.92, 10.2, 5.97], [6.35, 0.13, 3.24], [4.15, 5.08, 10.11], [1.02, 1.97, 1.5], [2.47, 6.15, 4.29]], "Sn": [[3.76, 7.32, 3.24], [8.19, 4.81, 7.2], [3.19, 4.52, 5.56], [4.86, 9.95, 10.2], [6.94, 6.57, 4.76], [0.52, 0.12, 7.74], [0.43, 3.28, 6.43], [0.67, 6.57, 3.23], [1.93, 8.57, 0.31], [4.86, 6.91, 10.76], [9.5, 10.35, 10.26], [2.55, 4.89, 0.43], [10.5, 0.9, 2.46], [3.46, 1.61, 8.0], [7.5, 7.61, 9.49]]}}, "density": {"method": "The volume that VASP's r²SCAN+rVV10 gave after the learned potential's quench.", "known_error": "It was 4% from the measured density (root mean square) in 45 oxide glasses and dense films.", "g_per_cm3": 6.77}, "thermal_conductivity": {"method": "Calculated by the harmonic theory of Allen and Feldman, in r²SCAN+rVV10 without spin, by our plane-wave PAW DFT code. That relaxed the cell's atoms again at its volume, to 0.003 eV/Å, and found its force constants by perturbation theory, at 500 eV and Γ. They were interpolated to 4×4×4 wavevectors, with the long-ranged forces of the Born charges. A mode's diffusivity sums its couplings to the others by the heat flux, and we gave that sum's delta function a Gaussian's standard deviation of 1 meV, which is four spacings of the lower half of the modes. The modes have Bose–Einstein statistics, and the structure is frozen at every temperature. Anharmonicity, the long free paths of sound waves, any electrons' heat and a film's interfaces are left out.", "known_error": "It usually reads low, and it failed its check on films. For about 55 bulk oxide glasses at room temperature, it gave a median 0.8 of the measured value, and 0.65 to 1.1 for eight in ten. About a quarter of those were measured as diffusivities, which we multiplied by our own heat capacities. For 19 oxide and nitride films the median was 0.8 too, but that range was 0.5 to 1.6, and it predicted the changes between one laboratory's films no better than assuming none. In–Zn and In–Ga–Zn oxides read 0.45 to 0.75, and no oxide of Hf or Zr could be checked. Other temperatures are nearly unchecked, and the cold values can be much lower still, as Si₃N₄'s was at 100 K.", "at_300_k_w_per_m_k": 0.787, "along_x_y_and_z_at_300_k_w_per_m_k": [0.836, 0.782, 0.742], "by_temperature_w_per_m_k": {"100 K": 0.435, "150 K": 0.575, "200 K": 0.673, "250 K": 0.74, "300 K": 0.787, "400 K": 0.843, "500 K": 0.874, "600 K": 0.891}}, "dielectric_response": {"method": "Perturbation theory in r²SCAN+rVV10 by our DFT code, on a shifted 2×2×2 mesh, with the ions' part from the harmonic modes at Γ. One soft mode can dominate that part in a cell.", "known_error": "These weren't themselves checked against measurements. In 356 oxide cells both constants were a median 2% above those of a method in VASP, whose static constant erred by about 25% against measured oxides. That one was 1.6 to 1.8 times too high for five of nine films with much La or Zr, and only 0.4 to 0.6 of the four highest measured constants, those of Nb₂O₅, SrTa₂O₆, LaLuO₃ and a bismuth borate.", "electronic_dielectric_constant": 4.45, "static_dielectric_constant": 16.2, "mean_born_charges_e": {"In": 3.34, "O": -2.12, "Sn": 4.01}}, "notes_on_the_results": {"remarks": ["3 of the 6 melts showed Bragg peaks at first, and ended amorphous only when cooled again, faster."]}, "run_times": ["r²SCAN+rVV10 relaxation, perturbation theory with a field and Allen–Feldman sums in our DFT code (100 atoms): 543 s on 16 vCPUs (AMD EPYC)."]}